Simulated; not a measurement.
{"formula": "C6H12Cl4N2O2Sn", "space_group": "P-1", "property": "relaxed structure and formation energy", "method": {"name": "r²SCAN+rVV10", "program": "dft", "known_error": "On molecular and organic crystals with hydrogen in our tests, none with a Hubbard U, it put 14 formation energies 0.1 eV per atom below their measured enthalpies, and made volumes 5% too small, on average. Its competing phases and elements may have used any of our builds. Put on one zero, their energies agreed within 0.13 meV per atom in nine of ten, but about one magnetic run in fifty ended in another state."}, "notes": ["The values with spin–orbit coupling rest on a further run, with no atom moved. All the others leave it out.", "The hull is built from a list of measured and predicted phases of these elements, in the same method. Most of those were relaxed by a learned potential and then loosely by DFT, which in a few left the potential's cell as it was.", "The formation energy leaves out zero-point energy, which matters with so much hydrogen, and in our tests those of compounds rich in N–H bonds lay 0.06 to 0.19 eV per atom below their measured enthalpies.", "The cohesive energy is relative to free atoms, and not to free molecules.", "An organic compound can lie far above the hull and still keep, since its bonds change only over high barriers.", "The groups are judged by their atoms' distances, and leave out bonds to metals.", "A label such as N1 counts that element's sites, in the structure's order.", "Our list of phases has no other structure of this formula, so none was compared.", "In a crystal of molecules, the gap in r²SCAN+rVV10 was typically 35 to 45% narrower than by G₀W₀ in our tests."], "values": {"formation_energy_eV_per_atom": -0.533, "energy_above_hull_meV_per_atom": 160, "cohesive_energy_eV_per_atom": 4.17, "band_gap_eV": 4.31, "gap_is_direct": false, "least_direct_gap_eV": 4.46, "density_g_per_cm3": 2.08, "volume_Å3_per_atom": 11.95, "magnetic_order": "none", "formation_energy_with_spin_orbit_eV_per_atom": -0.532, "band_gap_with_spin_orbit_eV": 4.31, "least_direct_gap_with_spin_orbit_eV": 4.46, "covalent_groups_of_non_metals_per_formula_unit": {"C3H6ClNO": 1, "C3H6NO": 1}, "dimensions_of_bonding": 0, "is_polar": false, "nearest_neighbours_Å": {"N–H": 1.01, "H–C": 1.09, "C–O": 1.26, "C–Cl": 1.8, "Sn–C": 2.14, "H–Cl": 2.26, "Sn–Cl": 2.4}, "neighbours": {"N1 and N2": "2 H at 1.01 to 1.02 Å (119 to 121° apart) and 1 C at 1.31 Å", "H1, H2 and H3": "1 N at 1.01 to 1.02 Å, facing 1 Cl at 2.26 to 2.33 Å (N–H···Cl 156 to 163°)", "H4, H5, H6, H8, H9, H10, H11 and H12": "1 C at 1.09 to 1.10 Å", "H7": "1 N at 1.02 Å, facing 1 O at 1.90 Å (N–H···O 164°)", "Sn": "1 C at 2.14 Å, 2 O at 2.24 Å and 3 Cl (1 at 2.40, 1 at 2.43 and 1 at 2.51 Å) [SnCO₂Cl₃ octahedron, angles 80 to 103°]", "C1 and C6": "1 O at 1.26 to 1.27 Å, 1 N at 1.31 Å (O–C–N 120 to 123°) and 1 C at 1.51 Å", "C2": "2 H at 1.09 Å (110° apart), 1 C at 1.52 Å and 1 Sn at 2.14 Å (C–C–Sn 108°)", "C3 and C5": "2 H at 1.09 to 1.10 Å (106 to 107° apart) and 2 C at 1.51 to 1.52 Å (C–C–C 113 to 114°)", "C4": "2 H at 1.09 Å (109° apart), 1 C at 1.51 Å and 1 Cl at 1.80 Å (C–C–Cl 111°)", "O1 and O2": "1 C at 1.26 to 1.27 Å and 1 Sn at 2.24 Å (C–O–Sn 112 to 134°)", "Cl1": "1 Sn at 2.40 Å", "Cl2": "2 H at 2.26 and 2.33 Å (bonded to other atoms) and 1 Sn at 2.51 Å", "Cl3": "1 H at 2.28 Å (bonded to another atom) and 1 Sn at 2.43 Å", "Cl4": "1 C at 1.80 Å"}, "lowest_mixture_of_other_formulas": [{"formula": "NH4Cl", "space_group": "P-43m", "share_of_atoms": 0.444, "formation_energy_eV_per_atom": -0.706, "structure_is_from": "the Materials Project"}, {"formula": "SnCl2·2H2O", "space_group": "P2_1/c", "share_of_atoms": 0.333, "formation_energy_eV_per_atom": -1.137, "structure_is_from": "the Materials Project"}, {"formula": "C", "share_of_atoms": 0.222}], "energy_above_that_mixture_meV_per_atom": 160}, "measured": ["Measured at 120 K: a = 7.358 Å, b = 9.039 Å, c = 10.434 Å, α = 92.01°, β = 104.53° and γ = 96.22° (Tiekink et al., Acta Crystallographica E, 2006; COD 2208991). The relaxed volume is 3.2% smaller. In the measured cell, the relaxed fractional coordinates put every atom but H within 0.14 Å of its measured place, and every H within 0.28 Å. A measured place of H is often rough, above all where it was found with X-rays, which hardly see H and put it too near the atom that it is bonded to.", "Measured: volume 12.34 Å³/atom (120 K, diffraction)."], "structure": {"cell": {"a": 7.247, "b": 9.042, "c": 10.298, "alpha": 91.74, "beta": 104.95, "gamma": 97.28}, "sites": [["N", "2i", 0.0429, 0.3521, 0.2512], ["N", "2i", 0.3237, 0.0259, 0.6103], ["H", "2i", 0.0125, 0.2397, 0.2522], ["H", "2i", 0.0596, 0.5901, 0.8024], ["H", "2i", 0.2101, 0.0115, 0.6515], ["H", "2i", 0.2482, 0.8801, 0.0369], ["H", "2i", 0.2772, 0.687, 0.0312], ["H", "2i", 0.3069, 0.2099, 0.3714], ["H", "2i", 0.315, 0.9757, 0.5188], ["H", "2i", 0.3331, 0.6968, 0.5849], ["H", "2i", 0.397, 0.3659, 0.4877], ["H", "2i", 0.3954, 0.5332, 0.6671], ["H", "2i", 0.4052, 0.104, 0.8629], ["H", "2i", 0.4315, 0.2779, 0.7965], ["Sn", "2i", 0.1104, 0.7475, 0.2262], ["C", "2i", 0.2195, 0.4191, 0.3042], ["C", "2i", 0.2969, 0.7878, 0.0963], ["C", "2i", 0.3665, 0.328, 0.3811], ["C", "2i", 0.4445, 0.6503, 0.6575], ["C", "2i", 0.5017, 0.8243, 0.1845], ["C", "2i", 0.4862, 0.1046, 0.6789], ["O", "2i", 0.2706, 0.5568, 0.2977], ["O", "2i", 0.3705, 0.8752, 0.3711], ["Cl", "2i", 0.0109, 0.2879, 0.5792], ["Cl", "2i", 0.0192, 0.0081, 0.8022], ["Cl", "2i", 0.1754, 0.3987, 0.9217], ["Cl", "2i", 0.4678, 0.745, 0.8186]], "relaxed_in": "r²SCAN+rVV10", "before_relaxation": {"source": "a measured one from the Crystallography Open Database", "space_group": "P-1", "cell": {"a": 7.358, "b": 9.039, "c": 10.434, "alpha": 92.01, "beta": 104.53, "gamma": 96.22}, "sites": [["N", "2i", 0.0551, 0.3494, 0.2481], ["N", "2i", 0.3374, 0.026, 0.6167], ["H", "2i", 0.0331, 0.2524, 0.2532], ["H", "2i", 0.0356, 0.601, 0.7944], ["H", "2i", 0.241, 0.0148, 0.6526], ["H", "2i", 0.2486, 0.8659, 0.0418], ["H", "2i", 0.2785, 0.6926, 0.0434], ["H", "2i", 0.3224, 0.2226, 0.3627], ["H", "2i", 0.3265, 0.9859, 0.5367], ["H", "2i", 0.3449, 0.6868, 0.5982], ["H", "2i", 0.3978, 0.3566, 0.4741], ["H", "2i", 0.4082, 0.5372, 0.6647], ["H", "2i", 0.4434, 0.1055, 0.8664], ["H", "2i", 0.4475, 0.2661, 0.8069], ["Sn", "2i", 0.1077, 0.7508, 0.2311], ["C", "2i", 0.2227, 0.4197, 0.3038], ["C", "2i", 0.2878, 0.7847, 0.1001], ["C", "2i", 0.3718, 0.3298, 0.3779], ["C", "2i", 0.4459, 0.6456, 0.6636], ["C", "2i", 0.4886, 0.8253, 0.1821], ["C", "2i", 0.4975, 0.1027, 0.6825], ["O", "2i", 0.265, 0.5578, 0.3009], ["O", "2i", 0.3632, 0.8805, 0.3682], ["Cl", "2i", 0.0014, 0.2774, 0.5745], ["Cl", "2i", 0.0296, 0.0112, 0.8026], ["Cl", "2i", 0.1677, 0.3954, 0.9085], ["Cl", "2i", 0.4706, 0.7329, 0.8243]]}}, "notes_on_the_results": {"notes": ["DFT reaches this structure both by itself and after a learned potential has taken the relaxation's first steps. No distortion of lower symmetry was looked for, except any that an order of spins or orbitals brings, so the crystal may be unstable against one.", "The strongest bonds, judged by their lengths, form separate SnC₆O₂N₂H₁₂Cl₄ groups, and the shortest contact between those is H–O at 1.90 Å. Between atoms other than H it is N–O at 2.90 Å.", "The formation energy is relative to N₂ molecules, H₂ molecules, grey Sn, graphite, O₂ molecules and Cl₂ molecules.", "The relaxed crystal is itself among the listed phases, and the Materials Project or the COD lists a sample in its space group.", "No moments survive from a start with parallel spins.", "The band gap is indirect, from the zone-boundary point k = (0.5, 0, 0) to Γ. The least direct gap lies at a point near k = (−0.37, 0.06, 0.28). Here k is in the reciprocal axes of the conventional cell."]}, "run_times": {"relaxation_and_ground_state": ["The learned potential PET-MAD, first guess at the structure, which DFT may not use (54 atoms): 32 s on 4 vCPUs (Intel Xeon).", "r²SCAN+rVV10 single point, 3 runs (54 atoms): from 9 s (12 k-points) to 22 s (18 k-points, spin-polarised) on 16 vCPUs, summing to 46 s.", "r²SCAN+rVV10 relaxation, 4 runs (54 atoms): from 18 s (12 k-points, 8 steps) to 40 s (18 k-points, 14 steps) on 16 vCPUs (AMD EPYC), summing to 1.8 min.", "r²SCAN+rVV10 single point with band energies, 2 runs (54 atoms, 18 k-points): 24 s (bands at 44 k-points) and 29 s (bands at 94 k-points) on 16 vCPUs.", "r²SCAN+rVV10+SOC single point with band energies (54 atoms, 12 k-points, bands at 15 k-points): 30 s on 16 vCPUs (Intel Xeon).", "Together these used 65 vCPU-minutes."]}}